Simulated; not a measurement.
{"formula": "AcPa2NpO8", "space_group": "I-4m2", "property": "band gap", "method": {"name": "HSE06, without phonons or spin–orbit coupling", "program": "dft", "known_error": "We have no test on such magnets, and in our tests on four magnetic dioxides of actinides HSE06 missed the measured gap by 0.3 eV on average."}, "notes": ["Whether the gap is direct is judged in the zone of the magnetic cell, which is twice as large as the crystal's primitive cell and folds its bands.", "HSE06 with spin–orbit coupling isn't set up here for magnets.", "Spin–orbit coupling, which is left out, splits a partly filled f shell, and may change this gap markedly.", "The remaining notes are on the crystal's structure and ground state.", "Few compounds of Pa have been made, so a missing competing phase is likelier than usual.", "A partly filled 5f shell has several states in r²SCAN, and a calculation can end in one that is up to 0.1 eV per atom above the lowest, with another gap and another ranking of the magnetic orders.", "The ground state's moments on neptunium are the spins alone, without the orbital moments that spin–orbit coupling brings. The real moments on neptunium, and their order, may be quite different, or they may vanish.", "r²SCAN puts the filled 5f levels of neptunium too high and the empty ones too low, so the real gap may be much wider than r²SCAN's, as it was by 1.5 to 2 eV in our tests of three dioxides.", "The ground state's two gaps alone don't show whether spin–orbit coupling has inverted the bands.", "r²SCAN can choose the wrong magnetic order, or give one to a crystal that really has none."], "caution": "The crystal's structure or ground state is in some doubt; see the notes after the results.", "values": {"band_gap_eV": 1.11, "gap_type": "indirect, but nearly direct", "least_direct_gap_eV": 1.13, "band_gap_with_spin_orbit_eV": null}, "structure": {"cell": {"a": 5.579, "c": 10.938}, "sites": [["Ac", "2a", 0, 0, 0], ["Pa", "2b", 0, 0, 0.5], ["Pa", "2c", 0, 0.5, 0.25], ["Np", "2d", 0, 0.5, 0.75], ["O", "16j", 0.2265, 0.2436, 0.3722]], "relaxed_in": "r²SCAN", "starting_structure": "a calculated one from the Alexandria database"}, "ground_state": {"method": "r²SCAN", "program": "dft", "energy_above_hull_meV_per_atom": 38, "band_gap_eV": 0.21, "band_gap_with_spin_orbit_eV": 0.09, "magnetic_order": "antiferromagnetic", "kind_of_order_is_decided_in_this_method": false}, "notes_on_the_results": {"notes": ["The remaining notes are on the crystal's structure and ground state.", "A run with spin–orbit coupling can settle in several states, so it was started both afresh and from the saved density of a run without the coupling. The start from the density gives the values with the coupling, since it ended 12 meV per Np atom below the fresh start, which had a gap of 0.17 eV. These starts can't rule out a still lower state. Each run that read the density was on the DFT code, and its time includes a repeat of the run that saved it.", "The magnetic order is undecided, since the states that were compared may fill their orbitals differently."]}, "run_times": {"this_property": ["HSE06 single point with band energies, 2 runs (24 atoms, 15 k-points, bands at 8 k-points, spin-polarised): 10 min each on 32 vCPUs (Intel Xeon).", "PBEsol+U single point, 2 runs (24 atoms, 12 k-points, spin-polarised): 54 s to 1.9 min each on 4 vCPUs (Intel Xeon).", "PBEsol+U search for the lowest filling of the orbitals (24 atoms, 12 k-points, spin-polarised, light settings): 4.7 min on 4 vCPUs (Intel Xeon).", "Together these used 11 vCPU-hours."]}}